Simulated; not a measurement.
{"step": "cyclo[CCCCHCHCH]* → CCHCHCHCC*", "face": "Ir(111)", "about": "Part of a network of reactions for the thermal atomic layer deposition of Ir on itself. The slab was cut from the crystal at rev-vdW-DF2's lattice (a = 3.859 Å), and is 11.1 Å thick, with its lowest 67% of atoms held. In rev-vdW-DF2's tests of this slab with Cl, CO and an adatom, a finer k-mesh than the energies' moved an energy of adsorption by up to 0.02 eV (1.0%), a wider cell (where the site was the same) by 0.05 eV (2.3%), and more held layers by 0.06 eV (2.9%), where the percentages are of those energies' mean size.", "method": "Plane-wave PAW DFT in our DFT code. rev-vdW-DF2 made the structures and vibrations, from starts that learned potentials proposed, and r²SCAN+rVV10, optB88-vdW and RPBE are single points on those structures. optB88-vdW is close kin to rev-vdW-DF2, so their agreement shows little, and RPBE has no dispersion, so it binds large fragments too weakly. A star marks what is adsorbed. Each fragment is alone in its cell on a clean face, where a film that grows is crowded and rough. Energies are electronic, with no zero-point energy unless they say so. The slab is Ir96, with its lowest 64 atoms held, in a cell of 1.03 nm² by 30 Å, with a dipole correction. Its k-mesh is 2×2 shifted for structures and 3×3 shifted for energies, which are extrapolated from a Gaussian smearing of 0.2 eV. Each energy had a search for lower electronic states. rev-vdW-DF2's also tested for a magnet, and the other methods have spin only where it found one. Wavenumbers are with the slab held still, so by the reduced mass the stretch of a bond to one of its atoms is too low, by up to about half where that atom is much the lighter. Reactants and products are each at their lowest found, and apart, from runs that aren't among those timed here. Atoms count as bonded within 1.22 times the sum of their covalent radii plus 0.1 Å, and hollows of different stacking aren't told apart.", "search": "The learned potential PET-MAD began 18 scans and 40 guesses with the bonds half made, and refined the lowest, which it also tried at 24 other places. Another learned potential climbed from 32 copies of the lowest tops. DFT tried 2 of the lowest paths, and a lower one may exist. Moves between sites and conformers are taken to be faster than the step. One calculator jumped between all these structures, which is the likely cause of any warning on its trajectory's energy.", "known_errors": ["Against 15 barriers of small molecules on Ru, Rh, Ir and NiAl, derived from measurements (three are those of functionals that match molecular beams, one of them RPBE), the mean absolute error was 0.41 eV (46% of the mean size) in rev-vdW-DF2, 0.50 (55%) in r²SCAN+rVV10, 0.35 (39%) in optB88-vdW and 0.16 (18%) in RPBE. On average rev-vdW-DF2 put the 7 from the gas 0.56 eV (77%) too low, the 5 splittings on the surface 0.29 eV (31%) too low and the 3 recombinations 0.28 eV (22%) too high. In rev-vdW-DF2, 29 differences between them of over 0.2 eV (0.87 on average) were 58% off, and 86% had the right sign. So rev-vdW-DF2 missed our pass mark (0.2 eV and 25%, with differences under 50% off and 85% right in sign). RPBE met it. Trends between faces are barely tested. No measured case had a halogen, a precursor or a large ligand, or was on Mo or a silicide.", "A random 162 steps were searched again on PET-MAD alone, about three times as hard and from another seed. In rev-vdW-DF2 its top was over 0.1 eV lower (about 14% of a typical barrier) in 24, and that much higher in 11. Only 10 of the lower ones were converged saddles that lead to the products, and those were at most 0.5 eV lower.", "As a test of the program alone, VASP made r²SCAN+rVV10 single points on the same structures for 1099 steps of smaller fragments without spin. Its barriers differed from our DFT code's by a mean 0.004 eV (0.6% of their mean size), and by at most 0.03."], "outcome": "The top is a saddle that was converged on DFT's forces, with a negative curvature along its mode. DFT relaxations from its two sides gave the structures before and after it. Those could stop at 0.05 eV/Å, so either may be a shelf and no true minimum.", "top_above_the_reactants_eV": {"rev-vdW-DF2": 0.97, "r²SCAN+rVV10": 0.94, "optB88-vdW": 1.04, "RPBE": 0.97, "range": "0.10 eV, 10% of their mean size (0.10 eV without RPBE)"}, "reaction_energy_eV": {"rev-vdW-DF2": -0.76, "r²SCAN+rVV10": -0.9, "optB88-vdW": -0.7, "RPBE": -0.78, "range": "0.20 eV, 25% of their mean size (0.20 eV without RPBE)", "signs": "agree"}, "rates": {"about": "By transition-state theory, at kT/h over the highest in free energy of the top and the two sides, with no tunnelling, diffusion or count of equivalent paths. Where two fragments meet, a constant is per site, and is to be multiplied by both coverages. The adsorbate's atoms vibrate harmonically on a rigid slab, with imaginary modes and those under 50 cm⁻¹ raised to that, which understates the entropy of what is loosely bound.", "°C": [200, 300, 400], "forward": {"rev-vdW-DF2_zero_point_change_to_the_top_eV": -0.08, "rev-vdW-DF2_prefactor_over_the_top_at_300_°C_per_s": "7.2e+12", "log10_rate_constant_per_s": {"rev-vdW-DF2": [3.3, 5.0, 6.3], "r²SCAN+rVV10": [3.6, 5.3, 6.5], "optB88-vdW": [2.5, 4.4, 5.7], "RPBE": [3.3, 5.0, 6.3], "range": [1.1, 0.9, 0.8], "range_without_RPBE": [1.1, 0.9, 0.8]}}, "backward": {"rev-vdW-DF2_zero_point_change_to_the_top_eV": -0.05, "rev-vdW-DF2_prefactor_over_the_top_at_300_°C_per_s": "1.2e+13", "log10_rate_constant_per_s": {"rev-vdW-DF2": [-4.9, -1.7, 0.5], "r²SCAN+rVV10": [-6.1, -2.7, -0.3], "optB88-vdW": [-5.1, -1.8, 0.4], "RPBE": [-5.1, -1.8, 0.4], "range": [1.2, 1.0, 0.8], "range_without_RPBE": [1.2, 1.0, 0.8]}}}, "in_rev-vdW-DF2": {"apart": {"cyclo[CCCCHCHCH]*": "C to 2 Ir; C to 1 Ir (×2)", "CCHCHCHCC*": "C to 3 Ir (×2); C to 1 Ir"}, "along_the_path": {"before": {"eV_against_the_top_on_the_structures_mesh": -0.91, "parting_C1–C2_Å": 1.42, "bonded": "C to 2 Ir (×2); C to 1 Ir"}, "top": {"eV_against_the_top_on_the_structures_mesh": 0.0, "parting_C1–C2_Å": 1.95, "bonded": "C to 3 Ir; C to 2 Ir; C to 1 Ir"}, "after": {"eV_against_the_top_on_the_structures_mesh": -0.79, "parting_C1–C2_Å": 2.93, "bonded": "C to 3 Ir (×2); C to 2 Ir"}}, "at_the_top": {"bonds_to_the_slab_Å": {"C1–Ir(s)": [1.94, 2.05, 2.15], "C2–Ir(s)": [1.98, 2.09], "C9–Ir(s)": [2.06]}, "own_bonds_Å": {"C2–C3": 1.41, "C3–H4": 1.1, "C3–C5": 1.4, "C5–H6": 1.09, "C5–C7": 1.42, "C7–H8": 1.09, "C1–C9": 1.39, "C7–C9": 1.38}, "bader_charge_e": -0.56, "bader_charges_e": {"C1": -0.37, "C2": -0.28, "C3": 0.02, "H4": 0.06, "C5": 0.01, "H6": 0.04, "C7": 0.04, "H8": 0.06, "C9": -0.13}, "work_function_eV": {"clean": 5.75, "with_it": 4.85}, "d_band_centre_of_the_bonded_atoms_when_clean_eV": -2.13, "largest_move_of_a_slab_atom_Å": 0.24, "wavenumbers_cm-1": "356i 73 170 182 287 333 370 401 473 529 559 609 702 830 857 927 980 1084 1158 1186 1314 1366 1423 1519 3039 3071 3097", "structure_Å": "C1 0.00 0.00 1.23; C2 1.13 1.54 1.62; C3 0.96 1.64 3.01; H4 1.76 2.17 3.55; C5 -0.12 1.17 3.78; H6 -0.14 1.49 4.82; C7 -1.18 0.33 3.34; H8 -2.04 0.15 3.99; C9 -1.08 -0.21 2.08; Ir(s) -1.71 -0.84 0.22; Ir(s) 1.23 -0.90 0.02; Ir(s) -0.25 1.66 0.06; Ir(s) 2.50 1.59 0.19"}}, "run_times": ["a search for a fragment's poses with the learned potential PET-MAD (105 atoms): 874 s on 16 vCPUs (AMD EPYC).", "a search for a step's saddles with the learned potential PET-MAD (105 atoms): 1,483 s on 16 vCPUs (AMD EPYC).", "rev-vdW-DF2 search for a saddle and its ends in our DFT code, with the learned potential PET-MAD choosing the steps (105 atoms): 1,415 s on 16 vCPUs (AMD EPYC).", "rev-vdW-DF2 relaxation of a slab in our DFT code (96 atoms): 58 s on 16 vCPUs (AMD EPYC).", "rev-vdW-DF2 single point on a slab in our DFT code, with a search for lower electronic states, 3 runs (96 to 105 atoms): 37 to 555 s each on 16 vCPUs (AMD EPYC).", "r²SCAN+rVV10 single point on a slab in our DFT code, with a search for lower electronic states, 2 runs (96 to 105 atoms): 276 to 330 s each on 16 vCPUs (AMD EPYC).", "optB88-vdW single point on a slab in our DFT code, with a search for lower electronic states, 2 runs (96 to 105 atoms): 70 to 134 s each on 16 vCPUs (AMD EPYC).", "RPBE single point on a slab in our DFT code, with a search for lower electronic states, 2 runs (96 to 105 atoms): 52 to 113 s each on 16 vCPUs (AMD EPYC).", "searches for saddles and their ends with a learned potential, and not DFT (105 atoms): 19 s on one shared H100.", "rev-vdW-DF2 force constants of an adsorbate by finite differences in our DFT code, 2 runs (105 atoms): 922 to 1,067 s each on 16 vCPUs (AMD EPYC)."]}